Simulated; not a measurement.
{"formula": "ScTiTaO6", "space_group": "P4_2nm", "property": "Seebeck coefficient against doping and temperature", "of": {"carriers": "holes"}, "method": {"name": "Boltzmann equation at a constant relaxation time, on HSE06's bands with spin–orbit coupling, as our own script fitted them to its levels and r²SCAN's", "program": "The DFT code and BoltzTraP2 26.3.1", "known_error": "In our only tests with gaps over 1 eV in r²SCAN, on three oxides and TiCoSb, whose gaps reach 2.2 eV, it fell short of all 14 measured coefficients, typically by a third. Our checks add no k-points between the lines that a note describes, so a value can occasionally be off by several times what they show, above all where many bands cross near an edge, as in a supercell."}, "notes": ["Each mass is that of one parabolic band with as many holes and the same conductivity or Seebeck coefficient.", "The values without an axis are for grains of all orientations side by side.", "While one sign of carrier conducts, the coefficient depends on how the relaxation time changes with energy, and not on its length. The second set of values has scattering in proportion to the density of states, which in doped crystals missed measurements by more, nearly always falling short, and sometimes had the wrong sign.", "The highest power factor is sought among the dopings of 10¹⁷ to 10²¹ per cm³ that give the coefficient the carriers' own sign, and leave the Fermi level within 0.5 eV of the gap.", "Doping only moves the Fermi level in the static crystal's bands, which is crude at 10²¹ per cm³. Phonon drag and polarons are left out, and whether the crystal can be so doped or so heated isn't calculated.", "The remaining notes are on the crystal's structure and ground state.", "The gap in r²SCAN is typically 20 to 30% too narrow, by our tests."], "values": {"net_doping_per_cm3": [1e+18, 1e+19, 1e+20, 1e+21], "seebeck_coefficient_microvolt_per_K": {"300 K": [582, 385, 194, 56], "600 K": [669, 471, 275, 104], "900 K": [720, 522, 325, 143]}, "seebeck_coefficient_with_scattering_by_density_of_states_microvolt_per_K": {"300 K": [542, 345, 159, 34], "600 K": [625, 427, 233, 67], "900 K": [671, 472, 276, 95]}, "seebeck_coefficient_by_axis_microvolt_per_K": {"a": {"300 K": [582, 384, 194, 56], "600 K": [668, 470, 274, 104], "900 K": [720, 522, 325, 145]}, "c": {"300 K": [null, null, 196, null], "600 K": [671, 473, 277, 104], "900 K": [719, 521, 324, 139]}}, "conductivity_over_relaxation_time_1e18_per_ohm_m_s": {"300 K": [0.014, 0.14, 1.4, 14], "600 K": [0.014, 0.14, 1.4, 14], "900 K": [0.014, 0.14, 1.4, 13]}, "conductivity_over_relaxation_time_by_axis_1e18_per_ohm_m_s": {"a": {"300 K": [0.016, 0.16, 1.6, 15], "600 K": [0.015, 0.15, 1.5, 14], "900 K": [0.015, 0.15, 1.5, 14]}, "c": {"300 K": [null, null, 1.2, 12], "600 K": [0.012, 0.12, 1.2, 12], "900 K": [0.012, 0.12, 1.2, 11]}}, "fermi_level_below_the_valence_band_top_eV": {"300 K": [-0.11, -0.05, 0.02, 0.18], "600 K": [-0.27, -0.15, -0.03, 0.17], "900 K": [-0.46, -0.28, -0.1, 0.14]}, "conductivity_mass_in_electron_masses": {"300 K": [2.0, 2.0, 2.0, 2.0], "600 K": [2.0, 2.0, 2.0, 2.1], "900 K": [2.1, 2.1, 2.1, 2.2]}, "seebeck_mass_in_electron_masses": {"300 K": [2.0, 2.0, 2.0, 1.9], "600 K": [1.9, 1.9, 1.9, 1.9], "900 K": [1.9, 1.9, 1.9, 1.9]}, "highest_power_factor_over_relaxation_time_1e10_W_per_m_K2_s": {"300 K": 6.0, "600 K": 16, "900 K": 27}, "doping_at_that_power_factor_per_cm3": {"300 K": 2e+20, "600 K": 6e+20, "900 K": 9e+20}, "seebeck_coefficient_at_that_power_factor_microvolt_per_K": {"300 K": 136, "600 K": 141, "900 K": 149}, "gap_of_these_bands_eV": 3.91}, "structure": {"cell": {"a": 4.706, "c": 9.213}, "sites": [["Sc", "2a", 0, 0, 0], ["Ti", "2a", 0, 0, 0.3316], ["Ta", "2a", 0, 0, 0.666], ["O", "4c", 0.1869, 0.1869, 0.4964], ["O", "4c", 0.1999, 0.1999, 0.175], ["O", "4c", 0.2024, 0.2024, 0.8216]], "relaxed_in": "r²SCAN", "starting_structure": "a calculated one from the Alexandria database"}, "ground_state": {"method": "r²SCAN", "program": "dft", "energy_above_hull_meV_per_atom": 28, "magnetic_order": "none"}, "notes_on_the_results": {"notes": ["The bands are r²SCAN's, corrected by a fit to HSE06's own levels at 36 k-points. Near the edges the fit misses a point that is left out of it by about 3 meV, on average.", "The bands have a gap of 3.91 eV, against a gap of 2.75 eV in r²SCAN with spin–orbit coupling.", "Within 0.3 eV of their top, the valence bands have maxima at Γ (one valley).", "The sums count the calculated bands' states within 1.2 eV of the band edges, with BoltzTraP2's limit on the Fermi function's argument (fd._FD_XMAX) set to 60. For the second set, our script finds the mean squared velocity at each energy in bins of 0.005 meV, on up to eight randomly shifted k-meshes.", "BoltzTraP2 interpolated the bands from 305 k-points that symmetry leaves distinct, and misses further points near the edges by about 1 meV. The crystal's lattice planes lie up to 9.2 Å apart, so each k-point near a band edge was put on a line of 12 across the zone, at right angles to those planes. As a check, the sums were repeated with lines of half as many, and with a Fourier series that is smoother from one line to the next, each time with other random shifts. That changes the given tables of Seebeck coefficients and conductivities by 5% or less, with a coefficient's size taken as at least 86 μV/K and at most 500. Any that it changes by over 5%, or doesn't give, is null, as is an axis's coefficient wherever its conductivity is. So is any mass or power factor that rests on one, or itself changes by over 10%, or whose best doping isn't settled."]}, "run_times": {"this_property": ["r²SCAN+SOC single point with band energies, 5 runs (18 atoms, 75 k-points): from 10 s (bands at 6 k-points) to 29 s (bands at 56 k-points) on 16 vCPUs, summing to 88 s.", "Gaussian-process model of a hybrid's correction to the bands, 3 runs: 1 to 2 s each on 4 vCPUs (AMD EPYC), summing to 5 s.", "HSE06+SOC single point with band energies, 2 runs (18 atoms, 18 k-points, light settings): 2.4 min (bands at 18 k-points) and 3.1 min (bands at 12 k-points) on 16 vCPUs.", "r²SCAN+SOC single point with band energies, 2 runs (18 atoms, 75 k-points, bands at 97 k-points): 89 s to 2.2 min each on 16 vCPUs (Intel Xeon).", "BoltzTraP2, band interpolation and Boltzmann transport, 3 runs (18 atoms, 28 bands): from 33 s to 55 s (both of those: 305 irreducible k-points) on 4 vCPUs (AMD EPYC), summing to 2.2 min.", "BoltzTraP2, band interpolation and search for valleys (18 atoms, 28 bands, 117 irreducible k-points): 4 s on 4 vCPUs (AMD EPYC).", "Together these used 3.0 vCPU-hours."]}}